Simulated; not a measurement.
{"property": "formation energy and charge levels of a defect in a 2D semiconductor or insulator", "host": "monolayer WS₂ (2H) under 2% biaxial tension", "formula": "WS2", "defect": "I on a site of S", "symbol": "I_S", "series": ["Atoms on a site of S, in monolayer WS₂ under 2% biaxial tension, with what is put in changing", "I_S in monolayer WS₂, with the biaxial strain changing"], "method": "Plane-wave PAW DFT in our DFT code, on a free-standing monolayer that repeats only in its plane, with no symmetry and no vibrations. r²SCAN+rVV10 made 60 rough relaxations in a cell of 48 sites at one k-point, from different sites, remade bonds, random moves and net spins, and from the lowest neutral shapes among 120 relaxations in a learned potential. The search had no starts from the learned potential PET-MAD. In 3,051 other cases its starts gave a neutral form over 0.1 eV (4% of a typical gap) below the other first starts' in 1.0%, and such a form of another defect in 2.4%. That test covered only neutral states. r²SCAN+rVV10 relaxed the lowest few at each charge in the main cell of 108 sites at Γ, and HSE06, which has no dispersion here, relaxed the lowest few of those, and each charge's shape at the next. r²SCAN+rVV10 also tried HSE06's lowest. rev-vdW-DF2 relaxed only r²SCAN+rVV10's lowest, or failing that HSE06's. Each of these three functionals has its own lattice, which is strained and held. Forces were brought under 0.025 eV/Å. The charges from −2 to +2 were tried. The screened hybrid is a single point on HSE06's structure. It is r²SCAN with a share of exact exchange that follows the sheet's calculated screening, from 6% at short range to 100% at long range. Spin–orbit coupling is only in the values that name it, which are single points with any moment along the normal. Each listed charge's lowest state in the main cell was tested by our DFT code's search for lower electronic states. A charged cell is corrected to a lone defect by our own form of the dielectric-slab correction (after Komsa and others, Phys. Rev. X 4, 031044), with r²SCAN+rVV10's static polarisabilities and the far atoms' potentials.", "lab_check_and_known_error": "This kind missed its lab check for levels, sites and ionisation energies, and passed it for the type of doping. The levels were measured by tunnelling in Mo and W dichalcogenides on substrates, while these sheets are free, and are themselves uncertain by 0.1 to 0.35 eV. With spin–orbit shifts added, HSE06's one-electron levels missed 21 measured depths by 0.30 eV on average (14% of the gap, against a mark of 10%), mostly by being shallower, and ordered 87% of clearly different pairs rightly. Its charge transition levels missed 12 by 0.29 eV (15%), the screened hybrid's by 0.27 (14%), and both ordered only 55% rightly. HSE06 had the measured type of doping in 24 of 26 cases, and the site, shape or spin in 10 of 14, some of them measured on thicker crystals, and two hosts' ionisation energies missed by 3% on average. Before doubtful measurements were set aside those were 25 of 29, 10 of 15 and, for three hosts, 6%. No formation energy was checked against a measurement. In r²SCAN+rVV10, and mostly in Mo and W dichalcogenides, a cell about twice as large moved formation energies and levels by 0.02 eV on average (under 1% of the mean energy or gap), though a shallow carrier's can move by 0.2. In that functional VASP repeated 49 formation energies to 0.02 eV on average (0.7% of their mean size), and 99 levels to under 0.01 eV (0.3% of the gap). In 59 cases from across this kind, a search with three times the starts found an HSE06 state that was over 0.1 eV lower (4% of a typical gap) at 10 of 195 charges, by up to 0.85 eV, though at none in a Mo or W dichalcogenide.", "definitions": "A defect counts as named while its guests stay near their sites and no other atom leaves its own by most of a bond. Other defects of the same atoms, such as swaps, weren't searched in full. Charge transition levels are thermodynamic, between the lowest shapes and spins found at each charge, and include the weakly screened energy of charging a sheet in vacuum. Of the band gaps, only the screened hybrid's and G₀W₀'s have that energy too, so a level just beyond another method's edge (a negative depth) can be inside a free sheet's gap. The screened hybrid's depths can be a few tenths of an eV too large, as its gap is mostly wider than G₀W₀'s and lacks spin–orbit coupling. A substrate or a dielectric would narrow the gap, and make donors and acceptors shallower. A carrier spreads over the cell if its mean weight on the outer half of the atoms is over 60% of that on all. A charge that is only such a carrier isn't counted, and a method that doesn't hold a charge has no value for its levels. A defect that is positive at mid-gap acts as a donor, and one that is negative as an acceptor, while a neutral one may still be a deep trap. There two charges are given where a level lies within 0.1 eV, and a neutral defect's spread carrier counts as given up. The screening length is 2π times the in-plane polarisability. One-electron levels are Kohn–Sham eigenvalues above that method's valence band, aligned by the far atoms with no charge correction. They're among the ten bands on either side of the last filled one, less those that spread over the cell. Without spin or spin–orbit coupling each holds two electrons. HSE06's solid reservoirs have r²SCAN+rVV10's cells, which are scaled to its own minimum unless they hold layers, chains or molecules. In a limit that is rich in one of the host's elements, the monolayer sets the other's, and no further compound is considered. A method in which the monolayer is unstable against its elements has no such limits. Heights count from the bent sheet, and nearest atoms are in Å from the defect's middle, with z along the normal. Moments are Hirshfeld's. A small v is a vacancy.", "notes": ["At the charge +2, r²SCAN+rVV10 didn't hold a further hole at the defect.", "At the charge -2, HSE06 didn't hold a further electron at the defect.", "In the screened hybrid the charge -1 is stable over less than 0.15 eV, which is within the method's error."], "host_values": {"lattice_constants_Å": {"HSE06": [3.222], "r²SCAN+rVV10": [3.233], "rev-vdW-DF2": [3.237]}, "bonds_in_HSE06_Å": {"W–S": [2.41]}, "band_gap_eV": {"HSE06": 1.87, "screened hybrid": 2.42, "r²SCAN+rVV10": 1.47, "rev-vdW-DF2": 1.45, "r²SCAN+rVV10 with spin–orbit coupling": 1.43}, "valence_band_from_the_vacuum_eV": {"HSE06": -6.02, "screened hybrid": -6.32, "r²SCAN+rVV10": -5.82, "rev-vdW-DF2": -5.87, "r²SCAN+rVV10 with spin–orbit coupling": -5.79}, "static_screening_length_in_r²SCAN+rVV10_Å": 39.2, "formation_energy_eV_per_formula_unit": {"HSE06": -2.7, "r²SCAN+rVV10": -2.51, "rev-vdW-DF2": -2.45}}, "formation_energy_when_neutral_eV": {"from solid I (Cmce) and α-S": {"HSE06": 2.7, "r²SCAN+rVV10": 2.71, "rev-vdW-DF2": 2.66}, "on the two limits": "They are lower bounds, since a guest's own compounds with the host's elements may form first, which can raise them by several eV.", "W-rich, with I from solid I (Cmce)": {"HSE06": 1.35, "r²SCAN+rVV10": 1.45, "rev-vdW-DF2": 1.43}, "S-rich, with I from solid I (Cmce)": {"HSE06": 2.7, "r²SCAN+rVV10": 2.71, "rev-vdW-DF2": 2.66}}, "charge_with_the_Fermi_level_at_mid_gap": {"HSE06": "+1", "screened hybrid": "+1", "r²SCAN+rVV10": "+1", "rev-vdW-DF2": "+1"}, "charges_stable_within_the_gap": {"HSE06": [1, 0], "screened hybrid": [1, 0, -1]}, "charge_transition_levels": [{"transition": "(+1/0)", "from_the_vacuum_eV": {"HSE06": -4.78, "screened hybrid": -4.82, "r²SCAN+rVV10": -4.83, "rev-vdW-DF2": -4.88, "r²SCAN+rVV10 with spin–orbit coupling": -4.83}, "above_the_valence_band_eV": {"HSE06": 1.25, "screened hybrid": 1.5, "r²SCAN+rVV10": 0.99, "rev-vdW-DF2": 0.99, "r²SCAN+rVV10 with spin–orbit coupling": 0.96}, "below_the_conduction_band_eV": {"HSE06": 0.63, "screened hybrid": 0.92, "r²SCAN+rVV10": 0.48, "rev-vdW-DF2": 0.46, "r²SCAN+rVV10 with spin–orbit coupling": 0.47}}, {"transition": "(0/-1)", "from_the_vacuum_eV": {"HSE06": -3.86, "screened hybrid": -3.93}, "above_the_valence_band_eV": {"HSE06": 2.16, "screened hybrid": 2.39}, "below_the_conduction_band_eV": {"HSE06": -0.29, "screened hybrid": 0.03}}], "agreement_of_the_methods": "HSE06, r²SCAN+rVV10 and rev-vdW-DF2 agree on the sign of the formation energy from the elements, and span 0.05 eV, or 2% of the largest. HSE06, screened hybrid, r²SCAN+rVV10 and rev-vdW-DF2 agree on its charge at mid-gap. From the vacuum, the 4 functionals' (+1/0) levels span 0.10 eV, or 5% of HSE06's gap. From the vacuum, the 2 functionals' (0/-1) levels span 0.07 eV, or 4% of HSE06's gap.", "states": [{"charge": 1, "method": "HSE06", "net_spin_μB": 0, "structure": "One I lies 0.47 Å outwards from a site of S, with 3 W at 2.76 Å.", "Bader_charges_e": ["I -0.16"], "one_electron_levels_in_the_gap_eV": {"HSE06": [], "r²SCAN+rVV10 with spin–orbit coupling": []}, "charge_correction_eV": 0.81, "nearest_atoms": ["I 0.00 0.00 2.08", "W 0.00 -1.92 0.11", "W -1.66 0.96 0.11", "W 1.67 0.96 0.11", "S 0.00 0.00 -1.34", "S 1.65 -2.86 1.60", "S 3.30 0.00 1.60", "S -3.30 0.00 1.60", "S -1.65 -2.86 1.60", "S -1.65 2.86 1.60", "S 1.65 2.86 1.60"]}, {"charge": 0, "method": "HSE06", "net_spin_μB": 1, "structure": "One I lies 0.63 Å outwards and 0.13 Å sideways from a site of S, with 3 W at 2.80 (×2) and 3.07 Å.", "largest_moments_μB": ["W 0.59", "I 0.14", "W 0.09", "W 0.09"], "Bader_charges_e": ["I -0.24"], "one_electron_levels_in_the_gap_eV": {"HSE06": ["1.07: up, filled, 59% on W, 24% on S, 17% on I"], "r²SCAN+rVV10 with spin–orbit coupling": ["1.18: filled"]}, "nearest_atoms": ["I 0.00 0.00 2.23", "W 0.11 -1.85 0.13", "W -1.55 1.02 0.13", "W 1.81 1.04 -0.02", "S 0.10 0.06 -1.35", "S -3.19 0.06 1.60", "S -1.54 -2.79 1.61", "S 3.37 0.08 1.55", "S 1.76 2.88 1.55", "S -1.52 2.92 1.60", "S 1.77 -2.78 1.60"]}, {"charge": -1, "method": "HSE06", "net_spin_μB": 2, "structure": "One I lies 0.65 Å outwards from a site of S, with 3 W at 2.92 (×2) and 2.95 Å.", "largest_moments_μB": ["W 0.50", "W 0.48", "W 0.47", "I 0.21", "W -0.07", "W -0.07", "W -0.06"], "Bader_charges_e": ["I -0.31"], "one_electron_levels_in_the_gap_eV": {"HSE06": ["1.42: up, filled, 63% on W, 24% on S, 13% on I", "1.48: up, filled, 65% on W, 23% on S, 12% on I", "0.08: down, filled, 58% on W, 41% on S"]}, "charge_correction_eV": 0.72, "nearest_atoms": ["I 0.00 0.00 2.24", "W -0.01 -1.95 0.06", "W 1.69 0.98 0.06", "W -1.71 0.99 0.05", "S -0.01 0.01 -1.35", "S -1.66 2.85 1.58", "S 1.64 2.85 1.58", "S -3.29 0.01 1.58", "S -1.65 -2.84 1.58", "S 1.63 -2.84 1.58", "S 3.28 0.01 1.58"], "next_states_found": [{"higher_by_eV": {"HSE06": 0.17}, "net_spin_μB": 0, "structure": "One I lies 0.84 Å outwards and 0.29 Å sideways from a site of S, with 3 W at 2.85 (×2) and 3.41 Å."}]}], "run_times": ["r²SCAN+rVV10 single point in our DFT code (48 atoms): 14 s on 4 vCPUs (AMD EPYC).", "r²SCAN+rVV10 rough relaxations of the search, up to eight in turn, in our DFT code, 19 runs (48 atoms): 34 to 8,413 s each on 4 vCPUs (AMD EPYC 9755).", "relaxations with a learned potential, and not DFT (48 atoms): 4 s on one shared H100.", "r²SCAN+rVV10 single point in our DFT code, 4 runs (108 atoms): 24 to 84 s each on 16 vCPUs (AMD EPYC, AMD EPYC 9755, Intel Xeon 6975P-C).", "r²SCAN+rVV10 relaxation in our DFT code, 8 runs (108 atoms): 77 to 2,473 s each on 16 vCPUs (AMD EPYC 9755, Intel Xeon 6975P-C).", "HSE06 single point in our DFT code (108 atoms): 12 s on one H200.", "HSE06 relaxation in our DFT code, 8 runs (108 atoms): 14 to 30 s each on one H100.", "HSE06 search for a lower electronic state in our DFT code, 4 runs (108 atoms): 33 to 49 s each on one H100.", "r²SCAN+rVV10 search for a lower electronic state in our DFT code, 2 runs (108 atoms): 324 to 516 s each on 16 vCPUs (AMD EPYC 9755).", "screened hybrid single point in our DFT code (108 atoms): 218 s on 32 vCPUs (AMD EPYC).", "screened hybrid single point with a search for a lower electronic state in our DFT code, 3 runs (108 atoms): 53 to 93 s each on one H100.", "rev-vdW-DF2 single point in our DFT code (108 atoms): 20 s on 16 vCPUs (AMD EPYC).", "rev-vdW-DF2 relaxation with a search for a lower electronic state in our DFT code, 3 runs (108 atoms): 133 to 360 s each on 16 vCPUs (AMD EPYC 9755).", "r²SCAN+rVV10 spin–orbit single point in our DFT code (108 atoms): 127 s on 32 vCPUs (Intel Xeon).", "r²SCAN+rVV10 spin–orbit single point with a search for a lower electronic state in our DFT code, 2 runs (108 atoms): 23 to 33 s each on one H100."]}